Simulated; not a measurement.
{"formula": "TiV2Ni", "space_group": "P4mm", "property": "plasma frequency and Fermi velocity", "method": {"name": "r²SCAN", "program": "The DFT code and BoltzTraP2 26.3.1", "known_error": "In our tests on 28 metals, its plasma frequencies missed the measured ones by 13% in the median and were mostly too high, most of all in the magnets Fe and FeSn, at 1.7 and 2.6 times the measured."}, "notes": ["BoltzTraP2 interpolated the bands from 1152 irreducible k-points. The sums over the Fermi surface are at 300 K, without spin–orbit coupling. The plasma frequency is Drude's, unscreened. All electrons are taken to have one mean free path λ, which isn't calculated. Correlations that make electrons heavier are left out.", "These are the figures of the magnetic order that is given, and can change much with that order.", "The remaining notes are on the crystal's structure and ground state.", "r²SCAN can give a metal moments that are too large, or that the real one lacks, and can choose the wrong order."], "values": {"plasma_frequency_eV": 3.27, "rms_fermi_velocity_1e5_m_per_s": 2.3, "resistivity_times_mean_free_path_1e-16_ohm_m2": 11.8, "lowest_plasma_frequency_eV": 3.14, "highest_plasma_frequency_eV": 3.33, "resistivity_times_mean_free_path_along_best_axis_1e-16_ohm_m2": 10.9, "resistivity_times_mean_free_path_along_worst_axis_1e-16_ohm_m2": 14.2}, "structure": {"cell": {"a": 3.013, "c": 5.915}, "sites": [["Ti", "1a", 0, 0, 0], ["V", "1a", 0, 0, 0.5016], ["V", "1b", 0.5, 0.5, 0.2691], ["Ni", "1b", 0.5, 0.5, 0.7504]], "relaxed_in": "r²SCAN", "starting_structure": "a calculated one from the Alexandria database"}, "ground_state": {"method": "r²SCAN", "program": "dft", "energy_above_hull_meV_per_atom": 75, "magnetic_order": "antiferromagnetic"}, "notes_on_the_results": {"notes": ["The plasma frequency is 3.33 eV in the ab plane and 3.14 along c, with a root mean square of 3.27. On their own k-mesh, these sums have 1.04 states per eV and atom at the Fermi level.", "The resistivity times λ is 10.9 × 10⁻¹⁶ Ω m² in the ab plane and 14.2 along c, with a harmonic mean of 11.8."]}, "run_times": {"this_property": ["r²SCAN single point with band energies, 8 runs (8 atoms, 2,048 k-points, spin-polarised): from 19 s (bands at 189 k-points) to 38 s (bands at 320 k-points) on 16 vCPUs, summing to 3.6 min.", "BoltzTraP2, band interpolation and Boltzmann transport, 4 runs (8 atoms, 16 bands): from 6 s (75 irreducible k-points) to 16 s (1,152 irreducible k-points) on 4 vCPUs (AMD EPYC), summing to 34 s.", "Together these used 60 vCPU-minutes."]}}